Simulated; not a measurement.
{"formula": "Fe2Si", "space_group": "P-3m1", "property": "dilute substitutional solute", "of": {"solute": "As"}, "method": {"name": "r²SCAN supercell, relaxed in a fixed cell and corrected for its strain", "program": "dft", "known_error": "In pure non-magnetic metals, plain r²SCAN missed 22 measured heats of solution by 0.13 eV on average and up to 0.5, 32 changes of volume by 0.6 Å³ and up to 3.8, with transition metals' the worst, and 18 bindings with a vacancy by 0.07 eV and up to 0.2, and all three heats at saturation were 0.3 to 0.7 eV too high; no compound was checked; no magnet was checked in this functional."}, "notes": ["One atom of As took the place of one of Si or Fe in an antiferromagnetic supercell of 84 atoms that repeats every 10.3 Å, and the atoms were relaxed in the fixed cell. Each of four unlike sites was calculated.", "An element's sites are numbered in the order in which the structure lists them.", "The remaining notes are on the crystal's structure and ground state.", "r²SCAN puts the magnetic metals Cr, Fe and Co too low in energy beside many of their compounds, so one that has been made can seem unstable, most of all where that element is among its competing phases.", "r²SCAN can give a metal moments that are too large, or that the real one lacks, and can choose the wrong order."], "values": {"replaces": "Si", "heat_of_solution_from_its_element_eV": 1.06, "chemical_potential_of_the_replaced_atom_for_that_heat_from_its_element_eV": -0.39, "heat_of_solution_at_saturation_eV": 1.18, "change_of_volume_Å3_per_solute_atom": 3.4}, "structure": {"cell": {"a": 3.898, "c": 4.813}, "sites": [["Fe", "1a", 0, 0, 0], ["Fe", "1b", 0, 0, 0.5], ["Fe", "2d", "1/3", "2/3", 0.1789], ["Si", "2d", "1/3", "2/3", 0.6797]], "relaxed_in": "r²SCAN", "starting_structure": "a calculated one from the Materials Project"}, "ground_state": {"method": "r²SCAN", "program": "dft", "energy_above_hull_meV_per_atom": 28, "magnetic_order": "antiferromagnetic"}, "notes_on_the_results": {"notes": ["Its heat of solution on Si is 1.06 eV, counted from black As (space group Cmce, not its usual form). By these energies the host lies above a mixture of other phases, and so can't grow in equilibrium. The conditions that those would set stand in for its growth, with a chemical potential, counted from the element at 0 K, of −0.39 eV for Si. The heat would be 1.39 eV on Fe1, 2.48 eV on Fe2 and 3.03 eV on Fe3. At saturation the heat on Si is 1.18 eV, with chemical potentials, counted from the elements at 0 K, of −0.12 eV for As and −0.39 eV for Si, in equilibrium with solid Fe₃Si from our own calculations, solid FeSi from the Materials Project and solid FeAs₂ from the Materials Project. That heat depends on how stable solid Fe₃Si really is, for which only a predicted structure was used. The higher the heat at saturation, the less dissolves. The host lies 28 meV per atom above its competing phases of other formulas, and is taken as level with them for the chemical potentials, which is a convention: setting them by the host and some of those phases could move a heat by many times that much.", "With the As on Si, relaxing moves the nearest atoms: 11 Fe by 0.01 Å outwards on average. The As ends 0.03 Å off the site, and as nearest neighbours has 11 Fe at 2.35 to 2.74 Å. By the cell's stress and the host's bulk modulus, each atom of As would swell the crystal by 3.4 Å³, or 32% of a mean atom's volume. The As has next to no moment.", "On Fe1 the As would change the volume by +1.4 Å³, and has 8 Fe at 2.37 Å and 6 Si at 2.81 Å. On Fe2 it would change the volume by +12.3 Å³, and has 8 Fe at 2.42 to 2.70 Å and 6 Si at 2.59 Å. On Fe3 it would change the volume by +10.8 Å³, and has 9 Fe at 2.45 to 2.92 Å and 5 Si at 2.53 to 2.63 Å.", "No site between the atoms was calculated. Each cell was relaxed again after the As had been pushed 0.3 Å off its place, so that no symmetry could hold it. That gained no more than 0.02 eV. A lower form may still have been missed. Zero-point motion and the entropy of vibrations are left out."]}, "run_times": {"this_property": ["Choice of a supercell: 2 s on 16 vCPUs (AMD EPYC).", "r²SCAN single point (12 atoms, 1,260 k-points, spin-polarised): 83 s on 16 vCPUs (AMD EPYC).", "r²SCAN single point, 3 runs (spin-polarised): from 97 s (12 atoms, 1,260 k-points) to 11 min (84 atoms, 180 k-points) on 16 vCPUs (AMD EPYC), summing to 15 min.", "r²SCAN single point, 3 runs (84 atoms, 180 k-points, spin-polarised): 10 to 15 min each on 32 vCPUs (Intel Xeon), summing to 40 min.", "r²SCAN relaxation in a fixed cell, 12 runs (84 atoms, 3×3×3 k-mesh, spin-polarised): from 2.4 min (4 steps) to 12 min (6 steps) on 16 vCPUs (AMD EPYC), summing to 68 min.", "Together these used 44 vCPU-hours.", "Its runs, timed or not, include those on the perfect crystal, but not any shared ones behind its elements' energies and its competing phases."]}}